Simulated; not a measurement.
{"property": "capture of carriers at a defect's level", "host": "β-Ga₂O₃", "formula": "Ga2O3", "space_group": "C2/m", "defect": "Al on a site of Ga next to Ca on a site of Ga", "symbol": "Al_Ga–Ca_Ga", "level": "(+1/0)", "lies_on": "site 2 of Ga's 2 kinds (6 O at a mean 2.00 Å in the crystal) and site 2 of Ga's 2 kinds (6 O at a mean 2.00 Å in the crystal)", "series": ["Capture at the levels of Al_Ga–Ca_Ga in β-Ga₂O₃", "Capture at the (+1/0) level of Al_Ga in β-Ga₂O₃, alone and with a neighbouring defect", "Capture at the (+1/0) level of Ca_Ga in β-Ga₂O₃, alone and with a neighbouring defect"], "method": "Every value is calculated by DFT, and not measured, in our plane-wave PAW DFT code. Each is under its method's name: the screened hybrid HSE06; DD-r²SCAN, which is r²SCAN with a share of 1/ε∞ = 0.265 of unscreened exact exchange; the middle-range hybrid HISS; or plain r²SCAN, whose gap is too narrow. The cell has 170 sites, on r²SCAN's lattice, with one mean-value k-point and smooth cutoffs centred on 510 eV (HSE06 and HISS) and 540 eV (DD-r²SCAN and r²SCAN). Each charge's start came from a search of many sites, shapes and spins in r²SCAN and HSE06, on an earlier build. HSE06 relaxed those starts. To find two states that a downhill path joins, one charge's structure is then given the other charge and relaxed. Each method relaxed both states at those spins, and followed each along the line through the minima, with closed shells kept unpolarised. Lower electronic states were searched for at both minima's structures, and not at the other points. The points take a looser SCF tolerance than the default, which moved a test's energy by under 0.2 meV. Where the carrier leaves its orbital on the defect, the difference of the two curves is extended as a straight line. Levels have Kumagai and Oba's correction (Phys. Rev. B 89, 195205), and count from that method's own band edges. The ions beyond the cell are added, as a second vibration that a point charge displaces, to the relaxation energies, Huang–Rhys factors, light, barriers and cross-sections. Cross-sections follow Alkauskas, Yan and Van de Walle (Phys. Rev. B 90, 075202), on each method's anharmonic curves. All take HSE06's electron–phonon coupling with the bands within 26 meV of the edge, uncorrected for the cell's charge, and a point charge's Sommerfeld factor at HSE06's harmonic mean mass. That analysis is by our own code. There is no spin–orbit coupling, dispersion term, vibrational entropy or narrowing of the gap by vibrations.", "lab_check": {"result": "This kind missed most of the marks that were set before it was compared with measurements. Only its levels passed. The figures are HSE06's, mostly for Si, Ge and GaN, and no gate oxide or silicon nitride was checked.", "levels": "Passed in HSE06 and DD-r²SCAN, and missed in the other two. 55 of 57 were found, and missed by 0.13 eV on average (10% of the gap), and by up to 0.67. DD-r²SCAN's missed by 0.13, HISS's by 0.18 and r²SCAN's by 0.28. Differences within a host missed by 0.14 eV, which is 90% of their mean size, though those over 0.2 eV had the right sign in 93% of pairs. The only three in oxides (Ga₂O₃ and ZnO) were all about 0.4 eV too shallow (34 to 71% of their depth). HSE06's gaps of GaN and AlN are 8% too narrow, and the other hybrids' 5 to 16% too wide. Oxides' gaps may be further off.", "relaxation_energies": "Missed. 20 were too large by 0.17 eV on average (53% of the measured mean), as an offset and not a factor, and the other hybrids' were larger still. In GaN about 0.07 eV of that comes from how the measured ones are defined. Changes within a host were good to 28%, and those over 0.1 eV had the right sign in 96% of pairs. Ten phonon energies were 37% too low, largely as they leave out the ions beyond the cell.", "light": "Missed. All 16 energies were too low, by 0.45 eV on average (17%; DD-r²SCAN's missed by 12% and HISS's by 11%) and by up to 1.3 in ZnO, though changes over 0.2 eV within a host all had the right sign. Ten widths in GaN were within 11% on average, but their order was unreliable.", "cross_sections": "Missed badly. 30 of 44 got a value. The 16 that release under three times their relaxation energy were off by a median factor of 10, and by up to 10⁵. The other 14 were off by a median factor of about 6,000, and by up to 10¹⁰ or more, nearly all too low, as were all 7 at attractive centres.", "barriers": "Missed. The cross-sections' own had a value for only 11, which missed by 0.02 eV on average, or as much as their size. Of the 16 classical barriers on the curves, 8 were under 0.1 eV, and the rest were 0.12 to 2.3 eV. So a high barrier or a small cross-section here doesn't show that the real capture is slow."}, "known_error": "A random sample, of 69 levels of 25 defects, was repeated in HSE06 in a cell about twice as large, at one k-point. In gaps over 2 eV the levels moved by 0.3% of the gap on average, the relaxation energies by 1.5% of their mean and the barriers by 5% of theirs. In narrower gaps those were 1.3%, 7% and 27%, the last mostly in a few cases. Cross-sections typically moved under twofold, but at worst by over 10⁵ (in Ge). By the later, fuller set of those repeats, about one in nine distances between the minima, and one in seven Huang–Rhys factors, moved by 10% or more. Searching 26 crossings in all coordinates changed their barriers by about 20% of their mean, and lowered 5 by over 0.1 eV. In a small cell, VASP's HSE06 repeated 172 sums of the two relaxation energies to 0.3% of their mean in the wider gaps, and to 0.5% in the narrower. In one more it ended in another electronic state, and was 55% higher. A barrier that rests on an extended curve is rough. Searching 61 defects again, with three times the random moves, found a lower state at 7 of their 183 stable charges (4%).", "definitions": "Q is the mass-weighted distance along the straight line from the higher charge's minimum (x = 0) to the lower's (x = 1). A charge's relaxation energy is its energy at the other's structure above its own minimum. Its phonon energy is from the cell's curvature along Q about that minimum, and its Huang–Rhys factor counts the phonons in its relaxation. A barrier on the curves is the least classical energy at which the two states meet, with the carrier at its band's edge. Tunnelling or a crossing off the line can make a real activation energy far lower, and a repulsive centre's field adds to it. Marcus's is (released − λ)²/4λ, for the mean relaxation energy λ, where the two are within twofold. A capture is inverted if it releases more than the final charge's relaxation energy. Light's energies are vertical ones, between the level and that band's edge. They're given where they lie in the gap and both charges keep the carrier on the defect, and don't show that it glows. A width is at half height, for a Gaussian. It takes one vibration along the line for all those in the cell, and so is narrower than they would give wherever soft and stiff ones both take part. A cross-section is for direct capture by many phonons alone, into one final structure, and is the coefficient over √(3kT/m), with the density-of-states mass. It leaves out capture through excited or hydrogen-like states, other vibrations, Auger capture and light, so a real one can be far larger. The carrier is taken to be in its band, though many oxides trap holes by themselves. A host's atom between the sites, with an empty site beside it, has sometimes just swung aside by about 1 Å, with its bonds whole. A small v is a vacancy.", "notes_with_values_in_HSE06_unless_they_name_another_method": ["In this host HSE06 traps a hole with no defect, about 0.24 eV from its band's edge. So a defect binds one only by as much as its level is deeper than that.", "Some of these results are doubtful; see the notes after them."], "band_gap_eV": {"HSE06": 4.21, "DD-r²SCAN": 5.54, "HISS": 5.39, "r²SCAN": 3.02}, "level_above_valence_band_eV": {"HSE06": 0.53, "DD-r²SCAN": 1.3, "HISS": 1.13, "r²SCAN": -0.1}, "distance_between_the_minima_u½Å": {"HSE06": 2.49, "DD-r²SCAN": 2.62, "HISS": 2.67, "r²SCAN": 0.56}, "longest_move_of_an_atom_Å": {"HSE06": 0.21, "DD-r²SCAN": 0.23, "HISS": 0.23, "r²SCAN": 0.02}, "part_of_each_relaxation_energy_from_ions_beyond_the_cell_eV": 0.3, "states": [{"charge": 1, "net_spin_μB": 2, "structure_in_HSE06": "One Ca lies on a 6-fold site of Ga, with 6 O at 2.12 to 2.32 Å. One Al lies on a 6-fold site of Ga, with 6 O at 1.88 to 1.96 Å. Those two atoms are 3.19 Å apart.", "relaxation_is_a_rough_one_from_an_extended_curve_in": "HSE06", "relaxation_energy_eV": {"HSE06": 0.94, "DD-r²SCAN": 1.22, "HISS": 1.33, "r²SCAN": 0.32}, "phonon_energy_meV": {"HSE06": 32, "DD-r²SCAN": 34, "HISS": 35, "r²SCAN": 24}, "Huang_Rhys_factor": {"HSE06": 23.0, "DD-r²SCAN": 31.0, "HISS": 34.0, "r²SCAN": 4.6}}, {"charge": 0, "net_spin_μB": 1, "structure_in_HSE06": "One Ca lies on a 6-fold site of Ga, with 6 O at 2.14 to 2.32 Å. One Al lies on a 6-fold site of Ga, with 6 O at 1.83 to 2.01 Å. Those two atoms are 3.06 Å apart.", "relaxation_energy_eV": {"HSE06": 1.21, "DD-r²SCAN": 1.46, "HISS": 1.52, "r²SCAN": 0.33}, "phonon_energy_meV": {"HSE06": 39, "DD-r²SCAN": 40, "HISS": 40, "r²SCAN": 29}, "Huang_Rhys_factor": {"HSE06": 27.0, "DD-r²SCAN": 33.0, "HISS": 34.0, "r²SCAN": 4.8}}], "electron_capture": {"reaction": "Al_Ga–Ca_Ga(+1) + e⁻ → Al_Ga–Ca_Ga(0)", "centre": "attractive", "energy_released_eV": {"HSE06": 3.68, "DD-r²SCAN": 4.24, "HISS": 4.26, "r²SCAN": 3.12}, "barrier_rests_on_an_extended_curve_in": "HSE06, DD-r²SCAN, HISS and r²SCAN", "barrier_on_the_curves_eV": {"r²SCAN": "over 2.5"}, "Marcus's_barrier_eV": {"HSE06": 1.59, "DD-r²SCAN": 1.56, "HISS": 1.41, "r²SCAN": "over 2.5"}, "emitted_light_eV": {"HSE06": 2.47, "DD-r²SCAN": 2.77, "HISS": 2.74, "r²SCAN": 2.79}, "its_width_at_0_K_eV": {"DD-r²SCAN": 0.61, "HISS": 0.62, "r²SCAN": 0.37}, "absorbed_light_that_frees_the_carrier_eV": {"DD-r²SCAN": 5.46}, "doubts_on_the_cross_section": "In HSE06 the capture releases over three times its relaxation energy, where one vibration gives far too little, and other routes usually take over. The coupling along the line is very weak, as it is where symmetry forbids it, so other vibrations, or a band just past the edge, may carry the capture. The coupling was taken at a minimum beyond the stretch over which the curves follow one orbital, so it may be another orbital's. The coupling is that of one of several orbitals of nearly the same energy, so the carrier's own may differ. An attractive centre often captures much faster through its hydrogen-like states.", "direct_multiphonon_cross_section_at_300_K_cm²": {"HSE06": "under 1e-24", "DD-r²SCAN": "under 1e-24", "HISS": "under 1e-24", "r²SCAN": "under 1e-24"}, "in_HSE06": {"coupling_eV_per_u½Å": 0.0019, "coupling_taken_at": "Al_Ga–Ca_Ga(+1)", "Sommerfeld_factor_at_300_K": 7.7}}, "hole_capture": {"reaction": "Al_Ga–Ca_Ga(0) + h⁺ → Al_Ga–Ca_Ga(+1)", "centre": "neutral", "energy_released_eV": {"HSE06": 0.53, "DD-r²SCAN": 1.3, "HISS": 1.13, "r²SCAN": -0.1}, "barrier_rests_on_an_extended_curve_in": "HSE06 and DD-r²SCAN", "barrier_on_the_curves_eV": {"HSE06": 0.06, "DD-r²SCAN": 0.0, "HISS": 0.01}, "Marcus's_barrier_eV": {"HSE06": 0.07, "DD-r²SCAN": 0.0, "HISS": 0.02, "r²SCAN": 0.14}, "emitted_light_eV": {"DD-r²SCAN": 0.09}, "absorbed_light_that_frees_the_carrier_eV": {"HSE06": 1.74, "DD-r²SCAN": 2.77, "HISS": 2.65, "r²SCAN": 0.23}, "doubts_on_the_cross_section": "The coupling was taken at a minimum beyond the stretch over which the curves follow one orbital, so it may be another orbital's. A value over 1.1e-14 cm² passes what s-wave scattering allows at 300 K, so it only shows that the capture is very fast.", "direct_multiphonon_cross_section_at_300_K_cm²": {"HSE06": 6.1e-15, "DD-r²SCAN": 4.3e-14, "HISS": 3.1e-14, "r²SCAN": 1.4e-17}, "its_range_among_the_hybrids_in_decades": 0.8, "in_HSE06": {"coupling_eV_per_u½Å": 0.039, "coupling_taken_at": "Al_Ga–Ca_Ga(+1)", "Sommerfeld_factor_at_300_K": 1.0, "coefficient_at_300_K_cm³_per_s": 3.7e-08, "cross_section_cm²": {"150 K": 6e-15, "450 K": 6.5e-15}, "its_activation_energy_near_300_K_eV": 0.0}}, "agreement_between_methods": {"the_level_lies": {"in the gap's lower half": "HSE06, DD-r²SCAN and HISS", "outside the gap": "r²SCAN"}, "the_lower_barrier_on_the_curves_is": {"the hole's": "HSE06, DD-r²SCAN, HISS and r²SCAN"}, "the_electron's_capture_is": {"inverted": "HSE06, DD-r²SCAN, HISS and r²SCAN"}, "the_hole's_capture_is": {"not inverted": "HSE06, HISS and r²SCAN", "inverted": "DD-r²SCAN"}, "range_of_λ_among_the_hybrids_as_percent_of_its_mean": 28}, "atoms_in_HSE06": {"orbital_that_takes_the_carrier": "By Löwdin's projections at x = 0.5 and one k-point, which can make like atoms differ, it has 64% on O6 (mostly p), 9% on O3 (mostly p) and 6% on O11 (mostly p), and 3% on the half of the atoms that is furthest from the defect.", "bonds_and_near_distances_that_change_most_Å_from_+1_to_0": ["O6–Al1 1.962 → 1.827", "O6–Ca1 2.314 → 2.184", "Ga2–O6 1.918 → 1.794", "O2–Al1 1.894 → 2.009", "Ga1–O4 2.117 → 2.042", "O9–Ca1 2.261 → 2.318"], "columns": "atom | place at x = 0, in Å from the defect's middle | move to x = 1, in Å | moments at x = 0 and 1, in μB | Bader charges likewise", "nearest_atoms": ["Ca1 | -0.02 -1.59 -0.07 | 0.03 0.03 -0.06 | 0.02 0.01 | 1.59 1.58", "Al1 | 0.02 1.59 0.07 | 0.01 -0.09 -0.12 | 0.01 0.00 | 2.59 2.59", "O1 | 0.32 2.98 -1.16 | 0.01 0.00 -0.03 | 0.00 0.00 | -1.44 -1.44", "O2 | -0.15 2.97 1.35 | 0.00 -0.02 -0.04 | 0.00 0.00 | -1.44 -1.42", "O3 | -1.81 1.41 -0.41 | -0.04 0.03 0.02 | 0.07 0.00 | -1.39 -1.43", "O4 | 1.88 1.46 0.56 | 0.02 0.03 0.04 | 0.02 0.00 | -1.43 -1.42", "O5 | -0.12 0.16 1.37 | 0.00 -0.02 0.01 | 0.00 0.00 | -1.45 -1.44", "O6 | 0.32 0.29 -1.37 | 0.13 -0.06 0.07 | 0.78 0.00 | -0.90 -1.48", "O7 | -2.10 -1.61 -0.51 | -0.01 0.00 0.03 | 0.01 0.01 | -1.36 -1.36", "O8 | 2.07 -1.60 0.69 | 0.01 -0.02 0.02 | 0.01 0.00 | -1.37 -1.37", "O9 | -0.11 -3.31 1.40 | 0.00 0.01 -0.01 | 0.00 0.00 | -1.36 -1.36", "O10 | 0.41 -3.42 -1.43 | 0.01 -0.02 -0.01 | 0.80 0.80 | -0.81 -0.81", "Ga1 | 1.77 2.98 2.03 | -0.01 -0.02 -0.02 | 0.00 0.00 | 2.05 2.05", "Ga2 | -0.14 -0.03 -3.20 | 0.07 0.02 0.20 | 0.01 0.00 | 1.98 1.97", "O11 | 2.77 1.41 -2.44 | 0.07 0.03 -0.03 | 0.03 0.00 | -1.32 -1.34"]}, "curves_in_HSE06": {"columns": "x | Q in u½Å | the cell's energy in eV above its own minimum, of Al_Ga–Ca_Ga(+1) | of Al_Ga–Ca_Ga(0). Brackets mark a point that the curve leaves out, as one charge's electrons are changing their state there or before it, and a dash one that wasn't obtained.", "points": ["-1.81 | -4.51 | 2.599 | –", "-1.33 | -3.31 | 1.398 | –", "-0.87 | -2.16 | 0.600 | –", "-0.43 | -1.08 | 0.148 | (1.179)", "0.00 | 0.00 | 0.000 | (0.910)", "0.25 | 0.62 | 0.047 | 0.585", "0.50 | 1.25 | 0.182 | 0.266", "0.75 | 1.87 | 0.373 | 0.068", "1.00 | 2.49 | (0.551) | 0.000", "1.36 | 3.39 | (0.773) | 0.149", "1.72 | 4.29 | – | 0.610", "2.08 | 5.19 | – | 1.410", "2.45 | 6.11 | – | 2.609"]}, "host_crystal": {"primitive_cell_Å": ["0.0000 3.0398 0.0000", "-1.3888 0.0000 5.6410", "6.1283 -1.5199 0.0022"], "supercell_matrix": [[-2, -2, -1], [-4, 1, 0], [1, -1, -2]], "nearest_image_Å": 12.6, "means_over_directions_in_r²SCAN": {"optical_permittivity": 3.78, "static_permittivity": 11.0, "mean_longitudinal_optical_phonon_meV": 80}, "masses_of_one_band_and_valley_in_HSE06": {"electron": {"density_of_states": 0.27, "harmonic_mean": 0.27}, "hole": {"density_of_states": 3.7, "harmonic_mean": 3.6}}}, "notes_on_the_results": {"notes_with_values_in_HSE06_unless_they_name_another_method": ["This Al_Ga–Ca_Ga(0) lies 0.04 eV above the lowest that was found at that charge. The level between the two charges' lowest states is at 0.48 eV from the valence band's edge.", "In HSE06 and DD-r²SCAN the carrier changes its orbital on the defect between the minima. The curves keep to one orbital, so barriers beyond that change are less sure.", "In r²SCAN the level lies outside the gap, so one of the two charges would give up its carrier to a band.", "In r²SCAN the carrier's orbital reaches across much of the cell, so its values may depend on the cell's size."]}, "run_times": ["HSE06 relaxation and search for lower electronic states in our DFT code, 3 runs (170 atoms): 27 to 47 s each on one H100.", "HSE06 in our DFT code: both charges' relaxations, the points of both curves, and the searches for lower electronic states (170 atoms): 285 s on one H100.", "HSE06 relaxation of the perfect supercell, and band edges in the primitive cell, in our DFT code (170 atoms): 19 s on one H200.", "HSE06 electron–phonon couplings with the band edges in our DFT code (170 atoms): 225 s on one H100.", "DD-r²SCAN in our DFT code: both charges' relaxations, the points of both curves, and the searches for lower electronic states (170 atoms): 484 s on one H100.", "DD-r²SCAN relaxation of the perfect supercell, and band edges in the primitive cell, in our DFT code (170 atoms): 17 s on one H200.", "HISS in our DFT code: both charges' relaxations, the points of both curves, and the searches for lower electronic states (170 atoms): 384 s on one H100.", "HISS relaxation of the perfect supercell, and band edges in the primitive cell, in our DFT code (170 atoms): 51 s on one H200.", "r²SCAN in our DFT code: both charges' relaxations, the points of both curves, and the searches for lower electronic states (170 atoms): 1,154 s on 32 vCPUs (Intel Xeon 6975P-C).", "r²SCAN relaxation of the perfect supercell, and band edges in the primitive cell, in our DFT code (170 atoms): 20 s on 32 vCPUs (AMD EPYC)."]}